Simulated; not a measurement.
{"formula": "HfZrFeSi2", "space_group": "C2/m", "property": "orbital make-up of the electronic states", "method": {"name": "r²SCAN, with Löwdin's projections of the states", "program": "our DFT code", "known_error": "In our tests on 61 crystals, our DFT code and VASP agreed within 0.05 eV on a centre and 1 point on a share nine times in ten, but another choice of orbitals often changes a share by 10 to 60% of itself, and typically moves a centre by 0.1 eV, or by 0.3 for an early metal's d and 0.7 for a metal's p."}, "notes": ["Our DFT code projects the states on free atoms' orbitals, made orthogonal by Löwdin's method, and our own script averages over energy, so counts and shares are approximate.", "A shell's centre is the mean energy of the middle 80% of its filled states, over all its element's atoms, and its marks are the means around their 10% and 90% points. Its count includes its share of the bonds, so a formally empty shell has one too.", "Energies are from the Fermi level, and states are counted down to −12 eV, or −17 for Hf 5d, Zr 4d and Si 3p. A shell may have gaps between its marks, so its centre is a mean and needn't be a level. Weight in a distant band can pull a mark far out, and the centre too.", "Densities of states are of both spins, and are converged to about 5%, except beside narrow peaks and in dips. Those at the Fermi level are averaged over about 0.1 eV, so beside a steep edge they take in its tail.", "The rest of the states lies in shells that aren't named, such as most elements' outer s, or in no orbital, as between the atoms. Most metals' empty p shells aren't projected on, so their neighbours' counts and shares take in part of that weight.", "These states are calculated without spin–orbit coupling, which would split Hf 5d.", "The remaining notes are on the crystal's structure and ground state.", "r²SCAN puts the magnetic metals Cr, Fe and Co too low in energy beside many of their compounds, so one that has been made can seem unstable, most of all where that element is among its competing phases.", "r²SCAN can give a metal moments that are too large, or that the real one lacks, and can choose the wrong order."], "values": {"filled_shells": {"Hf 5d": {"electrons_per_atom": 3.2, "centre_eV": -2.18, "lower_mark_eV": -6.5, "upper_mark_eV": -0.5}, "Zr 4d": {"electrons_per_atom": 3.2, "centre_eV": -2.57, "lower_mark_eV": -6.7, "upper_mark_eV": -0.6}, "Fe 3d": {"electrons_per_atom": 6.9, "centre_eV": -2.24, "lower_mark_eV": -4.1, "upper_mark_eV": -0.6}, "Si 3p": {"electrons_per_atom": 3.0, "centre_eV": -3.61, "lower_mark_eV": -6.5, "upper_mark_eV": -1.5}}, "states_at_the_fermi_level_per_eV_per_atom": 0.46, "mean_states_per_eV_per_atom_in_ranges_from_the_fermi_level": {"−1.5 to 0 eV": 0.73, "−0.3 to 0 eV": 0.45, "0 to 0.3 eV": 0.48, "0 to 1.5 eV": 0.49}, "shares_at_the_fermi_level_percent": {"Fe 3d": 37, "Hf 5d": 25, "Zr 4d": 23, "Si 3p": 9, "the rest": 7}, "states_at_the_fermi_level_per_eV_per_atom_of_its_element": {"Hf 5d": 0.58, "Zr 4d": 0.52, "Fe 3d": 0.84, "Si 3p": 0.1}}, "structure": {"cell": {"a": 9.844, "b": 3.893, "c": 9.495, "beta": 118.56}, "sites": [["Hf", "4i", 0.1883, 0, 0.1003], ["Zr", "4i", -0.0003, 0, 0.6758], ["Fe", "4i", 0.2804, 0, 0.6311], ["Si", "4i", 0.3544, 0, 0.4287], ["Si", "4i", 0.4852, 0, 0.1196]], "relaxed_in": "r²SCAN", "starting_structure": "a calculated one from the Open Quantum Materials Database"}, "ground_state": {"method": "r²SCAN", "program": "our DFT code", "energy_above_hull_meV_per_atom": 40, "magnetic_order": "antiferromagnetic"}, "notes_on_the_results": {"notes": ["Within 1.5 eV of the Fermi level the density of states, per eV and atom and averaged over about 0.1 eV, is highest (0.95) at −1.40 eV. Within 1.5 eV of the Fermi level it is lowest (0.36) at +1.45 eV."]}, "run_times": {"this_property": ["Our DFT code, r²SCAN single point with density of states (20 atoms, 175 k-points, 1,040-point k-mesh for the density of states, spin-polarised): 5.0 min on 16 vCPUs (Intel Xeon)."]}}